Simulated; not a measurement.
{"formula": "RbK3Zn4Cl12", "space_group": "R32", "property": "Bader charges", "method": {"name": "r²SCAN+rVV10, with Bader's analysis of the density", "program": "our DFT code", "known_error": "In our tests on over 100 crystals, our DFT code's and VASP's mean charges of an element differed by 0.01 e in the median, and by about 0.3 e at most, in perchlorates, where our DFT code's match a calculation with all the electrons."}, "notes": ["A Bader charge is not an oxidation state: in a salt it's usually smaller, and in an alloy it also counts how the atoms share the space.", "Our own script averages the atoms' charges, and gives any maximum of the density on a bond between two like atoms of a non-metal or metalloid to those atoms.", "The remaining notes are on the crystal's structure and ground state.", "The gap of a halide in r²SCAN+rVV10 is typically 25 to 35% too narrow, by our tests."], "values": {"mean_charges_e": {"Rb": 0.9, "K": 0.87, "Zn": 1.16, "Cl": -0.68}, "mean_basin_volumes_Å3": {"Rb": 30.2, "K": 21.0, "Zn": 16.0, "Cl": 37.8}}, "structure": {"cell": {"a": 14.773, "c": 10.957}, "sites": [["Rb", "3a", 0, 0, 0], ["K", "9d", 0.5378, 0, 0], ["Zn", "3b", 0, 0, 0.5], ["Zn", "9e", 0.4583, 0, 0.5], ["Cl", "9e", 0.6055, 0, 0.5], ["Cl", "9e", 0.8531, 0, 0.5], ["Cl", "18f", 0.0196, 0.2022, 0.1669]], "relaxed_in": "r²SCAN+rVV10", "starting_structure": "a calculated one from the Alexandria database"}, "ground_state": {"method": "r²SCAN+rVV10", "program": "our DFT code", "energy_above_hull_meV_per_atom": 123, "magnetic_order": "none"}, "notes_on_the_results": {"notes": ["The basins leave out 11% of the cell, where the density is under 0.001 electrons per bohr³."]}, "run_times": {"this_property": ["Our DFT code, r²SCAN+rVV10 single point with Bader charges (20 atoms, 4×4×4 k-mesh): 17 s on 16 vCPUs (Intel Xeon)."]}}